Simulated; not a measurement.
{"formula": "Sr2NiPtO6", "space_group": "P2_1/c", "property": "magnetic ground state among collinear orders", "method": {"name": "r²SCAN+U (U = 2.4 eV on Ni)", "program": "dft", "known_error": "On oxides and halides with a U in our tests, it told rightly whether a magnet has a net moment or is an antiferromagnet in 158 of 184, missed measured ordered moments by 0.3 μB on average, and gave an order to 10 of 11 that really have none. Its competing phases and elements may have used any of our builds. Put on one zero, their energies agreed within 0.13 meV per atom in nine of ten, but about one magnetic run in fifty ended in another state."}, "notes": ["The moments are spins alone, and a site's is that within a sphere whose radius is about 0.4 of its atom's shortest bond.", "A label such as O1 counts that element's sites, in the structure's order.", "The values with spin–orbit coupling rest on a further run, with no atom moved and the spins started along c. All the others leave it out.", "The magnetic orders were compared without spin–orbit coupling, which is strong on Pt, and can change which is lowest."], "caution": "Some of these results are doubtful; see the notes after them.", "values": {"magnetic_order": "ferromagnetic", "kind_of_order_is_decided_in_this_method": false, "net_moment_μB_per_formula_unit": 4.0, "magnetisation_T": 0.38, "site_moments_μB": {"Ni": 1.72, "Pt": 0.63, "O1": 0.22, "O2": 0.22, "O3": 0.21}, "spin_polarisation_at_fermi_level_percent": -100, "whole_band_gap_of_the_insulating_spin_eV": 2.49, "with_spin_orbit": {"sizes_of_spin_moments_μB": {"Ni": 1.71, "Pt": 0.51, "O": 0.17}, "net_spin_moment_μB_per_formula_unit": 3.57}, "without_it_on_the_same_k_points": {"sizes_of_spin_moments_μB": {"Ni": 1.72, "Pt": 0.63, "O": 0.21}, "net_spin_moment_μB_per_formula_unit": 4.0}, "list_of_orders": [{"order": "parallel spins", "energy_meV_per_magnetic_atom": 0}, {"order": "spins opposed in half of the Ni–Pt pairs at 3.94 Å and 2/5 of the Ni–Ni pairs at 5.57 Å", "energy_meV_per_magnetic_atom": 5.6}, {"order": "spins opposed in 1/6 of the Ni–Pt pairs at 3.94 Å and 2/5 of the Ni–Ni pairs at 5.57 Å", "energy_meV_per_magnetic_atom": 5.8}]}, "structure": {"cell": {"a": 5.596, "b": 5.561, "c": 9.662, "beta": 125.35}, "sites": [["Sr", "4e", 0.2526, 0.0239, 0.7493], ["Ni", "2a", 0, 0, 0], ["Pt", "2d", 0.5, 0, 0.5], ["O", "4e", 0.1991, 0.0056, 0.2556], ["O", "4e", 0.2564, 0.7151, 0.0294], ["O", "4e", 0.3156, 0.2245, 0.0294]], "relaxed_in": "r²SCAN+U (U = 2.4 eV on Ni)", "starting_structure": "a calculated one from the Alexandria database"}, "ground_state": {"method": "r²SCAN+U", "program": "dft", "energy_above_hull_meV_per_atom": 40}, "notes_on_the_results": {"notes": ["By their coarse meshes of k-points, the list's energies can be several meV off.", "The polarisation is averaged over about 0.1 eV, and is negative since it favours the minority spin.", "The magnetic order is undecided, since the lowest states are too close to rank with confidence. One of them has opposed spins and no net moment, and the values are for another. The pairs that O bridges at over 140° are Ni–O–Pt at 3.94 Å (161 to 162°).", "This is the lowest state found from 18 collinear starts. The list's distances and energies, per Ni or Pt atom, are from rougher runs with fewer k-points, on the structure relaxed from parallel spins. With the two compared states relaxed and with the full k-points, the best other state lies 1.9 meV per Ni or Pt atom higher. The list leaves out further states, from +7.3 up.", "The electrons with a U may settle in several states, and this is the lowest that a search found in this cell.", "It is a half-metal, with its gap in the majority spin.", "The crystal comes out as a metal with its U, which suits insulators: a U favours moments, and an order of charges or orbitals that would open a gap can be missed."]}}